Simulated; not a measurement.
{"formula": "MgZn2N2", "space_group": "P-3m1", "property": "point defect", "of": {"defect": "Yb on Zn's site"}, "method": {"name": "r²SCAN supercell at one k-point, searched from several starting structures in PBEsol, corrected for its size, and set against HSE06's band edges", "program": "VASP 6.6.1, with our DFT code for the band edges and the permittivity, and pydefect 0.10.1 for the correction", "known_error": "Levels of a 4f shell weren't checked against measurement, but in r²SCAN Eu's lay 1.1 and 2.9 eV nearer the valence band, in two crystals, than an empirical model of spectra puts them; formation energies were 0.5 eV off for Schottky and Frenkel pairs, nearly all in halides, and a like calculation of neutral oxygen vacancies was 0.8 eV off."}, "notes": ["Charges from +2 to −2 were calculated, in a supercell of 90 atoms whose images lie 9.9 Å apart. There, at one mean-value k-point, away from Γ, VASP relaxed 13 defect structures with PBEsol, and then, with r²SCAN, the best at each charge that the defect held. A relaxation stops, often at its first step in the second functional, once it is predicted to gain under 4 meV more in the first or 8 meV in the second, and that gain is counted. One that runs out of steps may have up to 50 meV left. The size correction (after Kumagai and Oba) uses a static permittivity of 18 to 59 by axis.", "An electron that might trap itself beside it wasn't sought. Only the nearest neighbours are listed, so longer bonds may be left out."], "caution": "Some of these results are doubtful; see the notes after them.", "values": {"stable_charges": null, "transition_levels": null, "formation_energy_with_fermi_level_at_valence_band_top_eV": null, "formation_energy_with_fermi_level_in_mid_gap_eV": null}, "structure": {"cell": {"a": 3.309, "c": 5.73}, "sites": [["Mg", "1a", 0, 0, 0], ["Zn", "2d", "1/3", "2/3", 0.3476], ["N", "2d", "1/3", "2/3", 0.7665]], "relaxed_in": "r²SCAN", "starting_structure": "a calculated one from the Alexandria database"}, "ground_state": {"method": "r²SCAN", "program": "our DFT code", "energy_above_hull_meV_per_atom": 30, "magnetic_order": "none"}, "notes_on_the_results": {"notes": ["The band edges are HSE06's, by our DFT code, 1.5 eV apart. Aligned by the mean electrostatic potential, HSE06's valence-band top lies 0.64 eV below r²SCAN's, and its conduction-band bottom 0.10 eV above r²SCAN's, whose gap is 0.71 eV with the supercell's settings. Unless it is said below, a deep level stays put while those edges move, so its depth changes by that edge's shift.", "The defect's levels aren't settled, since at a charge of +2, 0, −1 and −2 a run didn't finish or didn't settle.", "The study goes on without counting those runs of the defect, so none of the numbers below is settled. That leaves no calculated state at a charge of +2, 0 and −1, though one there may be stable. It may lie far lower, so any formation energy below may be far too high, and any charge beyond those that were calculated is a guess. As the Fermi level rises through the gap, the defect's charge goes from 0 to −1, then −2. (0/−1) isn't settled: at a charge of 0, a state that holds its hole may be missing. (−1/−2) isn't settled: at a charge of −1, a state that holds its hole may be missing. It isn't known whether the defect can turn positive. At a charge of −2 the electron has a wide orbital made of the band's own states, so that electron's energy is counted from the conduction-band bottom, and moves with it from r²SCAN to HSE06.", "At a charge of −2, it has 4 N at 2.20 to 2.34 Å, where Zn had 4 N at 2.02 to 2.40 Å.", "Formation energy, not settled: 5.49 eV with the Fermi level in mid-gap (6.87 eV or less at the valence-band top and 4.04 eV at the conduction-band bottom), with chemical potentials, counted from the elements at 0 K, of −3.12 eV for Yb and 0.00 eV for Zn, in equilibrium with elemental Zn, solid Zn₃N₂ from the Materials Project and solid YbZnN (structure by analogy). By these energies the crystal can't form from N₂ at 1000 K and 1 bar (−1.03 eV for N), so, of the growths that its competing phases allow, the one that needs the least of that gas is taken, whether or not it is the best. These energies put the crystal 30 meV per atom above its competing phases of other formulas, so it is taken as level with them, which narrows the chemical potentials' range or fixes them.", "At a charge of +2, 0, −1 and −2 at least one starting structure didn't settle, or rearranged the whole cell, and is left out. Where Yb has a partly filled d or f shell, its levels are less sure, since r²SCAN misplaces such a shell. Spin–orbit coupling is left out, though it is strong in the f shell of Yb.", "These further numbers aren't settled. With a calculated band mass of 0.76 free-electron masses, a hydrogen-like model would bind the hole at a charge of −1 by roughly 0.058 eV.", "The remaining notes are on the crystal's structure and ground state.", "At its size, the gap in r²SCAN is typically 20 to 40% too narrow, by our tests, and can be under half the real one."]}, "run_times": {"this_property": ["Our DFT code, r²SCAN single point (5 atoms, 196 k-points): 4 s on 4 vCPUs (AMD EPYC).", "Our DFT code, HSE06 single point (5 atoms, 320 k-points): 12 s on 16 vCPUs (AMD EPYC).", "Our DFT code, r²SCAN single point with band energies (5 atoms, 375 k-points, bands at 4 k-points): 5 s on 4 vCPUs (AMD EPYC).", "Our DFT code, r²SCAN DFPT Γ-point phonons, permittivity and Born charges with their ground state (5 atoms, 847 k-points, further k-points of its own for the field's response): 34 s on 4 vCPUs (Intel Xeon 6975P-C).", "pydefect, finite-size charge corrections, 6 runs: 2 to 4 s each on 4 vCPUs (AMD EPYC), summing to 18 s.", "Its runs, timed or not, include those on the perfect crystal, and any on an element, but not those behind its hull of competing phases."]}}